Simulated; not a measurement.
{"formula": "TiCuAuIn", "space_group": "F-43m", "property": "plasma frequency and Fermi velocity", "method": {"name": "r²SCAN", "program": "The DFT code and BoltzTraP2 26.3.1", "known_error": "In our tests on 28 metals, its plasma frequencies missed the measured ones by 13% in the median and were mostly too high, most of all in the magnets Fe and FeSn, at 1.7 and 2.6 times the measured."}, "notes": ["BoltzTraP2 interpolated the bands from 952 irreducible k-points. The sums over the Fermi surface are at 300 K, without spin–orbit coupling, averaged over magnetic domains. The plasma frequency is Drude's, unscreened. All electrons are taken to have one mean free path λ, which isn't calculated. Correlations that make electrons heavier are left out.", "These are the figures of the magnetic order that is given, and can change much with that order."], "caution": "The crystal's structure or ground state is in some doubt; see the notes after the results.", "values": {"plasma_frequency_eV": 3.65, "rms_fermi_velocity_1e5_m_per_s": 4.44, "resistivity_times_mean_free_path_1e-16_ohm_m2": 17.2}, "structure": {"cell": {"a": 6.433}, "sites": [["Ti", "4a", 0, 0, 0], ["Cu", "4c", 0.25, 0.25, 0.25], ["Au", "4d", 0.75, 0.75, 0.75], ["In", "4b", 0.5, 0.5, 0.5]], "relaxed_in": "r²SCAN", "starting_structure": "a calculated one from the Open Quantum Materials Database"}, "ground_state": {"method": "r²SCAN", "program": "dft", "energy_above_hull_meV_per_atom": 66, "magnetic_order": "antiferromagnetic", "kind_of_order_is_decided_in_this_method": false}, "notes_on_the_results": {"notes": ["On their own k-mesh, these sums have 0.43 states per eV and atom at the Fermi level.", "The remaining notes are on the crystal's structure and ground state.", "The magnetic order is undecided, since the lowest states are too close to rank with confidence. Only some starts reach its moments, and DFT often gives such a metal moments that the real one lacks, so this one's may not be real.", "In its magnetic order, a distortion strains the crystal by up to 2.1%, which is averaged out in the structure that is given."]}, "run_times": {"this_property": ["r²SCAN single point with band energies, 8 runs (8 atoms, 1,728 k-points, spin-polarised): from 33 s (bands at 72 k-points) to 56 s (bands at 390 k-points) on 16 vCPUs (AMD EPYC), summing to 6.5 min.", "BoltzTraP2, band interpolation and Boltzmann transport, 4 runs (8 atoms, 10 bands): from 7 s (390 irreducible k-points) to 14 s (952 irreducible k-points) on 4 vCPUs (Intel Xeon), summing to 38 s.", "Together these used 1.8 vCPU-hours."]}}